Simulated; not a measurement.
{"formula": "Ca5P8", "space_group": "C2/m", "property": "lattice thermal conductivity", "of": {"temperature_K": 600}, "method": {"name": "the phonons' Boltzmann equation with three-phonon, four-phonon and isotope scattering, and wave-like tunnelling between branches, on forces from r²SCAN", "program": "The DFT code, phono3py 4.13 and FourPhonon 1.3, with our own scripts for the force constants", "known_error": "In our test of r²SCAN near 300 K on 44 crystals that are bonded in three dimensions, it lay typically 13% above single crystals' measured values and 50% above polycrystals', and one in ten was off by a factor of 2."}, "notes": ["The conductivity is a mean over directions, for the perfect lattice as it is at 0 K, whether or not that survives to this temperature.", "The force constants were fitted to the forces in 108 randomly displaced supercells, with Born charges found by perturbation theory with r²SCAN.", "The strongest bonds set the cubic forces' share, which says little of a loosely held atom.", "The carriers' medians are weighted by the heat that each mode carries, and that of the free path needn't be the product of the other two. These medians follow whichever modes still carry the heat, so more scattering can raise them.", "Branches are counted from the lowest at each wavevector.", "The phonons' mesh has 630 wavevectors, and a listed mode's share of the heat is that of all its equivalent wavevectors together. The modes nearest Γ also stand for the longer waves that the mesh misses, so their shares, and those of the lowest frequencies, depend on the mesh.", "Tunnelling between branches is in the conductivity, and is left out of the shares of the heat and of the medians.", "The grains' walls are taken to scatter every phonon. The values by axis within one grain have the bulk crystal's tunnelling.", "An element's sites are numbered in the order in which the structure lists them.", "Wavevectors q are in the reciprocal axes of the conventional cell. After ≡ comes the shortest equivalent one.", "The remaining notes are on the crystal's structure and ground state.", "The gap in r²SCAN is typically 20 to 30% too narrow, by our tests."], "values": {"conductivity_W_per_m_K": 2.6, "conductivity_by_axis_W_per_m_K": {"a": 2.4, "b": 2.4, "c": 2.8}, "principal_conductivities_W_per_m_K": [2.4, 2.4, 2.9], "isotopically_pure_conductivity_W_per_m_K": 2.6, "conductivity_in_100_nm_grains_W_per_m_K": 2.1, "conductivity_by_axis_within_one_100_nm_grain_W_per_m_K": {"a": 1.9, "b": 1.9, "c": 2.3}, "frequency_below_which_heat_is_carried_in_100_nm_grains_cm-1": {"50%": 85, "90%": 198}, "percent_of_heat_by_the_lowest_three_branches_in_100_nm_grains": 56, "lattice_thermal_diffusivity_mm2_per_s": 1.4, "isochoric_heat_capacity_MJ_per_m3_K": 1.78, "heat_carriers": {"median_free_path_nm": 14, "median_speed_km_per_s": 3.3, "median_lifetime_ps": 3.4, "percent_of_heat_capacity_that_carries_half_the_heat": 1.1}, "frequency_below_which_heat_is_carried_cm-1": {"50%": 72, "90%": 182}, "percent_of_heat_by_frequency_cm-1": {"0 to 25": 5, "25 to 50": 25, "50 to 75": 22, "75 to 100": 11, "100 to 125": 9, "125 to 150": 9, "150 to 175": 7, "175 to 200": 4, "200 to 225": 3, "over 225": 5}, "percent_of_heat_by_branch": {"1": 28, "2": 18, "3": 18, "4": 3, "5": 2, "6": 2, "7 to 39": 27}, "modes_that_carry_the_most_heat": [{"branch": 3, "at": "q = (0, 0, 1/7)", "equivalent_wavevectors": 2, "frequency_cm-1": 44, "speed_km_per_s": 6.4, "lifetime_ps": 18, "percent_of_heat": 3.1}, {"branch": 3, "at": "q = (1/9, 0, 0)", "equivalent_wavevectors": 2, "frequency_cm-1": 36, "speed_km_per_s": 6.4, "lifetime_ps": 19, "percent_of_heat": 2.6}, {"branch": 1, "at": "q = (1/9, 1/5, 0)", "equivalent_wavevectors": 4, "frequency_cm-1": 29, "speed_km_per_s": 3.6, "lifetime_ps": 31, "percent_of_heat": 2.5}, {"branch": 1, "at": "q = (0, 1/5, 0)", "equivalent_wavevectors": 2, "frequency_cm-1": 20, "speed_km_per_s": 3.4, "lifetime_ps": 58, "percent_of_heat": 2.4}, {"branch": 1, "at": "q = (0, 1/5, 1/7)", "equivalent_wavevectors": 4, "frequency_cm-1": 32, "speed_km_per_s": 3.7, "lifetime_ps": 23, "percent_of_heat": 2.1}, {"branch": 1, "at": "q = (1/9, 0, −1/7)", "equivalent_wavevectors": 2, "frequency_cm-1": 25, "speed_km_per_s": 3.3, "lifetime_ps": 42, "percent_of_heat": 1.9}, {"branch": 3, "at": "q = (0, 1/5, 0)", "equivalent_wavevectors": 2, "frequency_cm-1": 38, "speed_km_per_s": 6.6, "lifetime_ps": 11, "percent_of_heat": 1.7}, {"branch": 2, "at": "q = (1/9, 0, −1/7)", "equivalent_wavevectors": 2, "frequency_cm-1": 28, "speed_km_per_s": 3.8, "lifetime_ps": 26, "percent_of_heat": 1.5}], "heat_capacity_weighted_anharmonic_linewidth_percent_of_frequency": 2.8, "cubic_forces_at_classical_thermal_displacements_percent_of_harmonic": 25, "four_phonon_percent_of_heat_carrying_phonons_scattering": 14, "tunnelling_percent_of_conductivity": 14}, "structure": {"cell": {"a": 6.911, "b": 11.901, "c": 7.487, "beta": 108.2}, "sites": [["Ca", "2a", 0, 0, 0], ["Ca", "4g", 0, 0.325, 0], ["Ca", "4h", 0, 0.1654, 0.5], ["P", "4i", 0.2784, 0, 0.7422], ["P", "4i", 0.4475, 0, 0.3366], ["P", "8j", 0.2315, 0.3476, 0.7401]], "relaxed_in": "r²SCAN", "starting_structure": "a calculated one from the Materials Project"}, "ground_state": {"method": "r²SCAN", "program": "dft", "energy_above_hull_meV_per_atom": 0, "magnetic_order": "none"}, "notes_on_the_results": {"notes": ["The direction of the lowest principal value lies 11° from a.", "The conductivity would be 18% higher without four-phonon scattering, and unchanged in the relaxation-time approximation.", "Our own correction for the longest sound waves, which phono3py's mesh samples poorly, gives 10% of the conductivity.", "Tunnelling isn't calculated again for the mean values without four-phonon scattering, with one isotope of each element and in grains, but is held at 0.36 W/(m K).", "By the fitted force constants, the lowest optical mode at Γ is 91 cm⁻¹, with 93% of its kinetic energy on Ca (81% on Ca1); and the lowest mode of the waves that double the cell, at the zone-boundary point q = (1, 0, 0) ≡ (0, 1, 0), is 74 cm⁻¹, with 61% of its kinetic energy on Ca (44% on Ca1) and 39% on P (17% on P3 and 13% on P1).", "A separate calculation of its harmonic spectrum, by frozen waves, found no imaginary mode at its own wavevectors."]}, "run_times": {"this_property": ["Drawing of randomly displaced supercells: 2 s on 4 vCPUs (AMD EPYC).", "r²SCAN single point, 106 runs: from 6 s (39 atoms, 2×2×2 k-mesh) to 32 s (65 atoms, 12 k-points) on 16 vCPUs, summing to 21 min.", "r²SCAN single point, 6 runs (39 atoms, 6 k-points): 14 to 30 s each on 4 vCPUs (AMD EPYC), summing to 2.1 min.", "r²SCAN DFPT permittivity and Born charges with their ground state (13 atoms, 84 k-points, further k-points of its own for the field's response): 34 s on 16 vCPUs (Intel Xeon).", "phono3py and FourPhonon, phonon Boltzmann transport with three-phonon scattering and randomly sampled four-phonon processes, after a fit of force constants to given forces (13 atoms, 630 three-phonon q-points): 6.8 min on 16 vCPUs (Intel Xeon).", "Together these used 7.8 vCPU-hours."]}}